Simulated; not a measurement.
{"step": "CH3CH2OH* → CH3CH2O* + H*", "covered_by": "(Cp)*, 4 in the cell, or 2.3 a nm²", "abbreviations": {"Cp": "cyclopentadienyl, C5H5"}, "face": "Mo(110)", "about": "Part of a network of reactions for the thermal atomic layer deposition of Mo on itself. The slab was cut from the crystal at rev-vdW-DF2's lattice (a = 3.149 Å), and is 6.7 Å thick, with its lowest 50% of atoms held. In rev-vdW-DF2's tests of this slab with Cl, CO and an adatom, a finer k-mesh than the energies' moved an energy of adsorption by up to 0.03 eV (1.5%), a wider cell (where the site was the same) by 0.02 eV (0.8%), and more held layers by 0.02 eV (0.9%), where the percentages are of those energies' mean size. ", "method": "Plane-wave PAW DFT in our DFT code. rev-vdW-DF2 made the structures and vibrations, from starts that learned potentials proposed, and r²SCAN+rVV10, optB88-vdW and RPBE are single points on those structures. optB88-vdW is close kin to rev-vdW-DF2, so their agreement shows little. RPBE has no dispersion, so it binds large fragments too weakly, to the slab and to each other. A star marks what is adsorbed. Energies are electronic, with no zero-point energy unless they say so. PET-MAD ran with D3 dispersion. The slab is Mo100, with its lowest 50 atoms held, in a cell of 1.75 nm² by 25 Å, with a dipole correction. Its k-mesh is 2×2 shifted for structures and 3×3 for energies, which are extrapolated from a Gaussian smearing of 0.2 eV. Each energy had a search for lower electronic states. rev-vdW-DF2's also tested for a magnet, and the other methods have spin only where it found one. In a bond or a structure the slab's atoms are marked (s) and the layer's (l), and z is from the slab's highest atom under the layer alone. Atoms count as bonded within 1.22 times the sum of their covalent radii plus 0.1 Å, and hollows of different stacking aren't told apart. Wavenumbers are with the slab held still, so by the reduced mass the stretch of a bond to one of its atoms is too low, by up to about half where that atom is much the lighter. The layer is held still too, so the stretch of a heavy atom's bond to one of its light atoms can be several times too low. The layer's copies are spectators, and whatever the equation names is added to them. Every structure has that same count, which stay whole on the slab but are arranged anew, and its energy is taken against the layer alone, as its own search arranged it, which needn't be the lowest way. What is added can squeeze the spectators into the rest of a small cell, which can cost more than on a wide face at this coverage. Only a metal atom that is added, bare or in a complex, may bond to spectators, and not if one of its ligands is their like. Any other bond to one counts as another species, and so as another step. Whether such a layer would form, or last at a process's temperature, isn't tested here. Each reactant and product is at its lowest found, in a cell of its own with the whole layer.", "the_layer_alone_in_rev-vdW-DF2": {"copies_by_their_bonds": {"C to 1 Mo; C to 2 Mo (×4)": 4}}, "search": "The learned potential PET-MAD began 18 scans and 40 guesses with the bonds half made, tried tops in 64 further arrangements of the spectators, and refined the lowest. DFT tried 3 of its lowest paths, and a lower one may exist. Moves between sites, of the spectators too, are taken to be faster than the step.", "known_errors": ["Against 15 barriers of small molecules on Ru, Rh, Ir and NiAl, derived from measurements (three are those of functionals that match molecular beams, one of them RPBE), the mean absolute error was 0.41 eV (46% of the mean size) in rev-vdW-DF2, 0.50 (55%) in r²SCAN+rVV10, 0.35 (39%) in optB88-vdW and 0.16 (18%) in RPBE. On average rev-vdW-DF2 put the 7 from the gas 0.56 eV (77%) too low, the 5 splittings on the surface 0.29 eV (31%) too low and the 3 recombinations 0.28 eV (22%) too high. In rev-vdW-DF2, 29 differences between them of over 0.2 eV (0.87 on average) were 58% off, and 86% had the right sign. So rev-vdW-DF2 missed our pass mark (0.2 eV and 25%, with differences under 50% off and 85% right in sign). RPBE met it. Trends between faces are barely tested. No measured case had a halogen, a precursor or a large ligand, or was on Mo or a silicide.", "That check is of clean faces. Among spectators only two values were checked, water's binding among O on Ru and CO's barrier to burning among O on Rh (with 0.44 of a layer, against the measured 0.5), and the mean absolute error was 0.18 eV (20% of the mean size) in rev-vdW-DF2, 0.33 (37%) in r²SCAN+rVV10, 0.18 (21%) in optB88-vdW and 0.27 (30%) in RPBE. These are too few for a pass.", "A lower arrangement may exist. A fragment that is no step's reactant has seldom had such a start.", "Of 161 random states and tops on covered faces, a search twice as long from another seed found one lower by over 0.1 eV for 29 (18%), by 1.12 eV at most, and only a higher one for 25. It found one for 1 of the 2 that had none.", "In 14 random cases with no spin in the narrower cells, VASP's r²SCAN+rVV10 gave the saddles' heights over their two ends within 0.008 eV of this program's on average (1.0% of their mean size), and 0.04 eV at worst."], "outcome": "The top is a saddle that was converged on DFT's forces, with a negative curvature along its mode. DFT relaxations from its two sides gave the structures before and after it. Those could stop at 0.05 eV/Å, so either may be a shelf and no true minimum.", "top_above_the_reactants_eV": {"covered": {"rev-vdW-DF2": 0.3, "r²SCAN+rVV10": 0.29, "optB88-vdW": 0.35, "RPBE": 0.3, "range": "0.06 eV, 19% of their mean size (0.06 eV without RPBE)"}, "clean": {"rev-vdW-DF2": 0.24, "r²SCAN+rVV10": 0.26, "optB88-vdW": 0.26, "RPBE": 0.29}}, "top_above_the_free_molecule_eV": {"covered": {"rev-vdW-DF2": -0.48, "r²SCAN+rVV10": -0.61, "optB88-vdW": -0.53, "RPBE": 0.65, "range": "1.26 eV, 222% of their mean size (0.13 eV without RPBE)", "signs": "differ, but only by RPBE's"}, "clean": {"rev-vdW-DF2": -0.69, "r²SCAN+rVV10": -0.82, "optB88-vdW": -0.7, "RPBE": 0.15}}, "top_above_the_products_eV": {"covered": {"rev-vdW-DF2": 1.88, "r²SCAN+rVV10": 2.01, "optB88-vdW": 1.93, "RPBE": 1.69, "range": "0.32 eV, 17% of their mean size (0.13 eV without RPBE)"}, "clean": {"rev-vdW-DF2": 1.84, "r²SCAN+rVV10": 1.98, "optB88-vdW": 1.89, "RPBE": 1.69}}, "reaction_energy_eV": {"covered": {"rev-vdW-DF2": -1.58, "r²SCAN+rVV10": -1.71, "optB88-vdW": -1.58, "RPBE": -1.39, "range": "0.32 eV, 20% of their mean size (0.13 eV without RPBE)", "signs": "agree"}, "clean": {"rev-vdW-DF2": -1.61, "r²SCAN+rVV10": -1.72, "optB88-vdW": -1.63, "RPBE": -1.41}}, "rise_of_the_top_from_the_clean_face_eV": {"rev-vdW-DF2": 0.21, "r²SCAN+rVV10": 0.21, "optB88-vdW": 0.17, "RPBE": 0.51, "range": "0.34 eV, 124% of their mean size (0.04 eV without RPBE)", "signs": "agree"}, "rates": {"about": "By transition-state theory, at kT/h over the highest in free energy of the top and the two sides, with no tunnelling, diffusion or count of equivalent paths. Where two fragments meet, a constant is per site, and is to be multiplied by both coverages. The adsorbate's atoms vibrate harmonically on a rigid slab, with imaginary modes and those under 50 cm⁻¹ raised to that, which understates the entropy of what is loosely bound. They leave out the layer's own vibrations and the entropy of its arrangements.", "°C": [200, 300, 400], "forward": {"rev-vdW-DF2_zero_point_change_to_the_top_eV": -0.16, "rev-vdW-DF2_prefactor_over_the_top_at_300_°C_per_s": "7.5e+12", "log10_rate_constant_per_s": {"rev-vdW-DF2": [11.3, 11.7, 11.9], "r²SCAN+rVV10": [11.4, 11.7, 11.9], "optB88-vdW": [10.8, 11.2, 11.5], "RPBE": [11.3, 11.6, 11.9], "range": [0.6, 0.5, 0.4], "range_without_RPBE": [0.6, 0.5, 0.4]}}, "backward": {"rev-vdW-DF2_zero_point_change_to_the_top_eV": -0.05, "rev-vdW-DF2_prefactor_over_the_top_at_300_°C_per_s": "2.1e+13", "log10_rate_constant_per_s": {"rev-vdW-DF2": [-6.3, -2.8, -0.3], "r²SCAN+rVV10": [-7.6, -3.9, -1.3], "optB88-vdW": [-6.8, -3.2, -0.7], "RPBE": [-4.2, -1.1, 1.1], "range": [3.4, 2.8, 2.4], "range_without_RPBE": [1.3, 1.1, 1.0]}}, "from_the_gas": {"about": "Of an ideal gas that is trapped at every collision, and then either leaves or takes this step, on 15 sites a nm². It assumes a free way to where the path begins, which may be a ready hole in the layer, so the real chance may be orders of magnitude lower.", "collisions_per_site_and_s_at_10_Pa": [12000.0, 11000.0, 10000.0], "log10_chance_per_collision_if_the_way_in_is_free": {"rev-vdW-DF2": [0.0, 0.0, -0.1], "r²SCAN+rVV10": [0.0, 0.0, 0.0], "optB88-vdW": [0.0, 0.0, 0.0], "RPBE": [-9.8, -8.7, -7.9], "range": [9.8, 8.7, 7.9], "range_without_RPBE": [0.0, 0.0, 0.1]}}}, "in_rev-vdW-DF2": {"apart": {"CH3CH2OH*": "O to 1 Mo", "CH3CH2O*": "O to 3 Mo", "H*": "H to 3 Mo"}, "along_the_path": {"before": {"eV_against_the_top_on_the_structures_mesh": -0.1, "parting_O8–H9_Å": 1.0, "bonded": "O to 1 Mo"}, "top": {"eV_against_the_top_on_the_structures_mesh": 0.0, "parting_O8–H9_Å": 1.17, "bonded": "O to 2 Mo"}, "after": {"eV_against_the_top_on_the_structures_mesh": -1.59, "parting_O8–H9_Å": 2.69, "bonded": "O to 3 Mo; H to 3 Mo"}}, "at_the_top": {"bonds_to_the_slab_Å": {"O8–Mo(s)": [2.26, 2.44]}, "own_bonds_Å": {"C1–H2": 1.1, "C1–H3": 1.1, "C1–H4": 1.1, "C1–C5": 1.51, "C5–H6": 1.1, "C5–H7": 1.1, "C5–O8": 1.45, "O8–H9": 1.17}, "bader_charge_e": -0.37, "bader_charges_e": {"C1": 0.03, "H2": 0.0, "H3": 0.01, "H4": 0.01, "C5": 0.45, "H6": 0.02, "H7": 0.01, "O8": -1.1, "H9": 0.23}, "work_function_eV": {"the_layer_alone": 3.47, "with_it": 3.36}, "wavenumbers_cm-1": "962i 47 94 115 127 200 257 318 430 719 786 835 985 1072 1098 1240 1302 1340 1354 1427 1431 1449 2924 2933 2978 3001 3017", "to_the_nearest_spectators_Å": ["H2–H(l) 2.18", "H6–H(l) 2.25", "H3–H(l) 2.63"], "structure_Å": "C1 0.00 0.00 3.88; H2 -0.20 1.08 3.99; H3 0.96 -0.12 3.35; H4 0.09 -0.44 4.88; C5 -1.11 -0.69 3.11; H6 -0.95 -1.78 3.06; H7 -2.10 -0.50 3.56; O8 -1.16 -0.22 1.73; H9 -1.87 0.67 1.46; Mo(s) -2.68 -0.65 -0.14; Mo(s) 0.10 -0.70 -0.09; H(l) 0.73 2.30 2.44; H(l) -2.96 -2.63 2.51; H(l) 1.65 -2.49 2.44"}}, "notes": ["Some of the clean face's values are from a cell of another width.", "In RPBE the reactant lies above the free molecule at this structure, so barriers and rates from that state mean little there."], "doubts": ["The barrier to getting through the layer from the gas has no estimate here, and may be what limits this step."], "run_times": ["a search for a fragment's layers with the learned potential PET-MAD (190 atoms): 2,971 s on 16 vCPUs (AMD EPYC).", "anneals by molecular dynamics, and relaxations with a learned potential, and not DFT (140 atoms): 164 s on one shared H100.", "relaxations with a learned potential, and not DFT (140 atoms): 1 s on one shared H100.", "rev-vdW-DF2 relaxation of a slab in our DFT code, 4 runs (140 atoms): 162 to 389 s each on 16 vCPUs (AMD EPYC).", "rev-vdW-DF2 single point on a slab in our DFT code, with a search for lower electronic states, 3 runs (140 to 149 atoms): 88 to 1,063 s each on 16 vCPUs (AMD EPYC, Intel Xeon).", "a search for a fragment's poses with the learned potential PET-MAD (109 atoms): 485 s on 16 vCPUs (AMD EPYC).", "a search for a step's saddles with the learned potential PET-MAD, 2 runs (109 to 149 atoms): 1,550 to 2,094 s each on 16 vCPUs (AMD EPYC, Intel Xeon).", "a search for a fragment's poses among spectators with the learned potential PET-MAD (149 atoms): 546 s on 16 vCPUs (AMD EPYC).", "rev-vdW-DF2 search for a saddle and its ends in our DFT code, with the learned potential PET-MAD choosing the steps (149 atoms): 2,682 s on 16 vCPUs (Intel Xeon).", "r²SCAN+rVV10 single point on a slab in our DFT code, with a search for lower electronic states, 2 runs (140 to 149 atoms): 330 to 371 s each on 16 vCPUs (AMD EPYC).", "optB88-vdW single point on a slab in our DFT code, with a search for lower electronic states, 2 runs (140 to 149 atoms): 108 to 350 s each on 16 vCPUs (AMD EPYC, Intel Xeon).", "RPBE single point on a slab in our DFT code, with a search for lower electronic states, 2 runs (140 to 149 atoms): 78 to 180 s each on 16 vCPUs (AMD EPYC).", "rev-vdW-DF2 force constants of an adsorbate by finite differences in our DFT code, 2 runs (149 atoms): 1,814 to 2,255 s each on 16 vCPUs (Intel Xeon)."]}